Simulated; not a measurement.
{"formula": "CrFe2Ni6", "space_group": "Fmmm", "property": "relaxed structure and formation energy", "method": {"name": "r²SCAN", "program": "dft", "known_error": "On magnetic metals in our tests, it missed measured formation enthalpies by 0.08 eV per atom and volumes by 2% on average. Its competing phases and elements may have used any of our builds. Put on one zero, their energies agreed within 0.13 meV per atom in nine of ten, but about one magnetic run in fifty ended in another state."}, "notes": ["A learned potential took the relaxation's first steps, and DFT finished it. No distortion of lower symmetry was looked for, except any that an order of spins or orbitals brings, so the crystal may be unstable against one.", "The hull is built from a list of measured and predicted phases of these elements, in the same method. Most of those were relaxed by a learned potential and then loosely by DFT, which in a few left the potential's cell as it was.", "In our tests the cohesive energies of 22 transition metals missed by 0.4 eV per atom on average, and a compound carries its elements' errors in proportion.", "The states at the Fermi level are averaged over about 0.1 eV.", "A label such as Ni1 counts that element's sites, in the structure's order.", "The formation energy is relative to antiferromagnetic bcc Cr, ferromagnetic bcc Fe and ferromagnetic fcc Ni.", "Our list of phases has no other structure of this formula, so none was compared.", "r²SCAN puts the magnetic metals Cr, Fe and Co too low in energy beside many of their compounds, so one that has been made can seem unstable, most of all where that element is among its competing phases. In our tests, the formation energies of CoSb, Co₂P, Zr₂Co, HfCo₂, FeGe, FeSi and Cr₃Si lay about 0.1 to 0.2 eV per atom above measured ones, but those of Pt's alloys with Cr or Fe (CrPt₃, FePt, FePt₃ and Fe₃Pt) lay about as far below.", "r²SCAN can give a metal moments that are too large, or that the real one lacks, and can choose the wrong order."], "structure": {"cell": {"a": 3.524, "b": 10.688, "c": 10.544}, "sites": [["Cr", "4a", 0, 0, 0], ["Fe", "8h", 0, 0.3345, 0], ["Ni", "8i", 0, 0, 0.331], ["Ni", "16m", 0, 0.1683, 0.1667]], "relaxed_in": "r²SCAN", "before_relaxation": {"source": "a calculated one from the Alexandria database", "space_group": "Fmmm", "cell": {"a": 3.533, "b": 10.63, "c": 10.665}, "sites": [["Cr", "4a", 0, 0, 0], ["Fe", "8h", 0, 0.3355, 0], ["Ni", "8i", 0, 0, 0.3336], ["Ni", "16m", 0, 0.1673, 0.1654]]}}, "values": {"formation_energy_eV_per_atom": -0.02, "energy_above_hull_meV_per_atom": 96, "cohesive_energy_eV_per_atom": 4.55, "band_gap_eV": 0.0, "states_at_fermi_level_per_eV_per_atom": 0.74, "unenhanced_sommerfeld_coefficient_mJ_per_K2_per_mol_of_atoms": 1.74, "density_g_per_cm3": 8.63, "volume_Å3_per_atom": 11.03, "magnetic_order": "ferrimagnetic", "kind_of_order_is_decided_in_this_method": true, "net_moment_μB_per_formula_unit": 5.86, "dimensions_of_bonding": 3, "is_polar": false, "nearest_neighbours_Å": {"Ni–Ni": 2.45, "Fe–Ni": 2.49, "Cr–Fe": 2.5}, "neighbours": {"Cr": "4 Fe at 2.50 Å and 8 Ni (4 at 2.51 and 4 at 2.52 Å) [cuboctahedron]", "Fe": "8 Ni (4 at 2.49, 2 at 2.50 and 2 at 2.51 Å), 2 Cr at 2.50 Å and 2 Fe at 2.52 Å [cuboctahedron]", "Ni1": "8 Ni (2 at 2.45, 2 at 2.50 and 4 at 2.52 Å), 2 Cr at 2.51 Å and 2 Fe at 2.51 Å [cuboctahedron]", "Ni2": "8 Ni at 2.48 to 2.52 Å, 3 Fe (2 at 2.49 and 1 at 2.50 Å) and 1 Cr at 2.52 Å [cuboctahedron]"}, "shortest_distances_of_other_pairs_Å": {"Cr–Cr": 3.52}, "lowest_mixture_of_other_formulas": [{"formula": "FeNi3", "space_group": "Pm-3m", "share_of_atoms": 0.889, "formation_energy_eV_per_atom": -0.13, "structure_is_from": "the Materials Project"}, {"formula": "Cr", "share_of_atoms": 0.111}], "energy_above_that_mixture_meV_per_atom": 96}, "run_times": {"relaxation_and_ground_state": ["The learned potential PET-OMat, first guess at the structure, which DFT may not use (9 atoms): 14 s on 4 vCPUs (AMD EPYC).", "r²SCAN single point, 8 runs (9 atoms): from 11 s (375 k-points, light settings) to 30 s (375 k-points, spin-polarised, light settings) on 4 vCPUs (AMD EPYC), summing to 2.4 min.", "r²SCAN single point, 11 runs (spin-polarised): from 11 s (18 atoms, 160 k-points, light settings) to 55 s (18 atoms, 486 k-points) on 16 vCPUs (AMD EPYC), summing to 3.6 min.", "r²SCAN relaxation (9 atoms, 375 k-points, spin-polarised, 6 steps): 1.7 min on 16 vCPUs (AMD EPYC).", "r²SCAN relaxation, 2 runs (spin-polarised): 21 s (9 atoms, 900 k-points, 5 steps) and 56 s (18 atoms, 216 k-points, 7 steps) on 16 vCPUs (AMD EPYC).", "r²SCAN single point with band energies (9 atoms, 900 k-points, bands at 373 k-points, spin-polarised): 33 s on 16 vCPUs (AMD EPYC).", "Together these used 2.1 vCPU-hours."]}}